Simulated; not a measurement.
{"formula": "CuFeO2", "space_group": "R-3m", "property": "surface energy and band edges", "of": {"face": "(1 1 -2 0)", "termination": "CuFeO2, with CuFeO2 at 1.52 Å beneath it as cut"}, "method": {"name": "r²SCAN+U (U = 2.5 eV on Fe) on a slab", "program": "dft", "known_error": "Magnets with a gap are untested, and on ten faces of other crystals ionisation energies were on average 0.8 eV too low in r²SCAN and 0.4 eV off in HSE06, and up to 1.7 and 1.1 too low. No slab in those tests had a U."}, "notes": ["The slab was started in the crystal's magnetic order, and no other was tried at the face.", "The moments are sizes, for each element's outermost atoms, however deep those lie. Each is within a sphere whose radius is about 0.4 of its atom's shortest bond, so a change in that bond at the face changes the value by that alone.", "The cut breaks 13.3 Fe–O (2.03 to 2.04 Å) bonds per nm², for the two new faces together.", "With a U, the d or f electrons at a face may have several states, and no other was sought.", "The slab is bare and stoichiometric. A learned potential (PET-OMat) chose its cut and starting positions, from which r²SCAN+U relaxed it, with its middle held. A reconstruction may have been missed.", "The remaining notes are on the crystal's structure and ground state.", "r²SCAN binds monovalent Cu in oxides too weakly against divalent Cu and the metal, by about 0.1 eV for each Cu atom in our test against measurement. So it makes Cu₂O unstable against CuO and Cu, though the real one is stable.", "In our tests on oxides, the gap in r²SCAN with a U missed measured ones by 0.5 eV on average, and was about as often too wide as too narrow.", "r²SCAN+U can choose the wrong magnetic order, or give one to a crystal that really has none."], "caution": "The crystal's structure or ground state is in some doubt; see the notes after the results.", "structure": {"cell": {"a": 3.04, "c": 17.134}, "sites": [["Cu", "3a", 0, 0, 0], ["Fe", "3b", 0, 0, 0.5], ["O", "6c", 0, 0, 0.1066]], "relaxed_in": "r²SCAN+U (U = 2.5 eV on Fe)", "starting_structure": "a measured one from the Crystallography Open Database", "slab": {"atoms": 176, "thickness_A": 16.7, "surface_cell": {"a": 10.55, "b": 11.56, "gamma": 98.8}}}, "values": {"surface_energy_J_per_m2": 1.05, "ionisation_energy_eV": 4.81, "electron_affinity_eV": 3.88, "gap_at_face_eV": 0.93, "tensile_surface_stress_averaged_over_directions_N_per_m": 0.8, "outer_atoms_move_out_from_slab_middle_A": {"Cu": -0.16, "Fe": -0.19, "O": -0.04}, "moment_within_spheres_of_topmost_atoms_μB": {"Fe": 3.69}, "their_moment_within_spheres_in_the_crystal_μB": {"Fe": 3.99}}, "ground_state": {"method": "r²SCAN+U", "program": "dft", "energy_above_hull_meV_per_atom": 12, "magnetic_order": "antiferromagnetic"}, "notes_on_the_results": {"notes": ["HSE06 wasn't run on this slab, and so gives no band edges, but it gives the crystal a gap of 1.69 eV.", "The remaining notes are on the crystal's structure and ground state.", "In its magnetic order, a distortion strains the crystal by up to 0.2%, which is averaged out in the structure that is given."]}, "run_times": {"this_property": ["The learned potential PET-OMat, first guess at the structure, which DFT may not use (16 atoms): 13 s on 4 vCPUs (Intel Xeon).", "The learned potential PET-OMat, screening and relaxations of candidate slabs, 5 runs: from 7 s (at most 96 atoms) to 4.7 min (at most 96 atoms, 8 faces) on 16 vCPUs (AMD EPYC), summing to 11 min.", "r²SCAN+U relaxation in a fixed cell, 8 runs (spin-polarised, cell with vacuum): from 2.1 min (80 atoms, 9 k-points, 5 steps) to 8.8 min (176 atoms, 6 k-points, 4 steps) on 16 vCPUs (AMD EPYC), summing to 41 min.", "r²SCAN+U single point, 14 runs (spin-polarised): from 29 s (16 atoms, 224 k-points) to 7.2 min (176 atoms, 9 k-points, cell with vacuum) on 16 vCPUs (AMD EPYC), summing to 45 min.", "r²SCAN+U single point with band energies, 5 runs (spin-polarised): from 14 s (16 atoms, 120 k-points, bands at 1 k-point) to 18 min (96 atoms, 20 k-points, bands at 23 k-points, cell with vacuum) on 16 vCPUs (AMD EPYC), summing to 52 min.", "r²SCAN+U single point with band energies (16 atoms, 48 k-points, bands at 1 k-point, spin-polarised): 24 s on 4 vCPUs (AMD EPYC).", "HSE06 single point with band energies (16 atoms, 48 k-points, bands at 5 k-points, spin-polarised): 69 s on 16 vCPUs (AMD EPYC).", "HSE06 single point, with its SCF unconverged, 3 runs (spin-polarised, cell with vacuum): from 21 min (80 atoms, 4 k-points) to 32 min (64 atoms, 12 k-points) on 32 vCPUs (AMD EPYC), summing to 81 min.", "HSE06 single point (80 atoms, 4 k-points, spin-polarised, cell with vacuum): 93 min on 32 vCPUs (AMD EPYC).", "HSE06 single point, unfinished, 2 runs (64 atoms, 12 k-points, spin-polarised, cell with vacuum): 5.0 h each on 32 vCPUs (AMD EPYC).", "Together these used 453 vCPU-hours.", "These runs were for 4 cuts of its faces together."]}}